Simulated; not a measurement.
{"formula": "FrK4Cl5", "space_group": "Immm", "property": "refractive index and optical absorption", "method": {"name": "r²SCAN+rVV10 by independent particles, moved to HSE06's gap, without excitons, local fields, phonons or spin–orbit coupling", "program": "dft", "known_error": "In our tests on 54 crystals with direct gaps over 1.2 eV, it missed the refractive index measured below the gap by 3% on average, while Abbe numbers were about a quarter too high, and absorption near the edge was often only half the measured."}, "notes": ["The onsets rest on HSE06's gap, which is too narrow in such halides, and leave out excitons, which lower a real edge and so take back part of that error. In our tests on five, that gap lay from 1.5 eV under the measured edge of absorption to 0.3 above it.", "The remaining notes are on the crystal's structure and ground state.", "Nearly all the compounds of Fr from which the hull is built are copies of like elements' compounds, so a missing competing phase is likelier than usual.", "The gap of a halide in r²SCAN+rVV10 is typically 25 to 35% too narrow, by our tests.", "With spin–orbit coupling a gap in r²SCAN+rVV10 is usually too narrow, so it needn't be nearer the real one than the gap without."], "caution": "Some of these results are doubtful; see the notes after them.", "values": {"refractive_index_at_long_wavelengths": 1.56, "electronic_permittivity": 2.45, "refractive_index_at_589_nm": 1.58, "birefringence_at_long_wavelengths": 0.003, "birefringence_at_589_nm": 0.004, "abbe_number": 49, "onset_of_direct_absorption_at_1_per_μm_eV": 6.17, "onset_above_band_gap_eV": 0.29, "onset_of_direct_absorption_at_10_per_μm_eV": 7.1, "direct_absorption_at_589_nm_per_μm": 0, "efficiency_of_an_ideal_solar_cell_0.5_μm_thick_by_direct_absorption_percent": 0.0}, "structure": {"cell": {"a": 4.483, "b": 6.515, "c": 22.828}, "sites": [["Fr", "2a", 0, 0, 0], ["K", "4i", 0, 0, 0.207], ["K", "4i", 0, 0, 0.3971], ["Cl", "2d", 0.5, 0, 0.5], ["Cl", "4j", 0.5, 0, 0.1152], ["Cl", "4j", 0.5, 0, 0.3026]], "relaxed_in": "r²SCAN+rVV10", "starting_structure": "a guess, made by putting other elements into another crystal's structure, with its cell estimated from like compounds, by learned potentials and a fit to DFT's volumes"}, "ground_state": {"method": "r²SCAN+rVV10", "program": "dft", "energy_above_hull_meV_per_atom": 37, "magnetic_order": "none"}, "notes_on_the_results": {"notes": ["Every transition is moved up by 0.77 eV, which makes the least direct gap 5.92 eV, as in HSE06. The band gap in HSE06 is 5.89 eV, and without phonons nothing is absorbed between the two.", "The transition across r²SCAN+rVV10's least direct gap, at Γ, is weak: its Kane energy 2|p|²/m is 0.61 eV, as a mean over polarisations (0.00 along a, 1.8 along b and 0.00 along c). The first transition at that point whose mean Kane energy is 1 eV or more lies 0.26 eV higher.", "Some polarisation reaches 1 per μm at 6.02 eV, and at 6.19 eV all of them do, a spread of 0.17 eV. By axis, it is first reached at 6.19 eV along a, 6.02 eV along b and 6.18 eV along c.", "Up to 13 eV, the mean ε₂, smoothed by 0.1 eV, has peaks of 3.4 at 9.0 eV and 3.8 at 11.5 eV.", "Spin–orbit coupling, which is left out, narrows the least direct gap by 0.17 eV, and may move the onsets by as much."]}, "run_times": {"this_property": ["HSE06 single point with band energies (10 atoms, 15 k-points, bands at 5 k-points): 7 s on 16 vCPUs (AMD EPYC).", "r²SCAN+rVV10 single point with independent-particle optics, 2 runs (10 atoms, 64 k-points): 40 s (1 k-point for the optics, 32 empty bands) and 3.9 min (58 empty bands, k·p interpolation between the k-points) on 4 vCPUs (Intel Xeon).", "Together these used 20 vCPU-minutes."]}}